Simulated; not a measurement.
{"formula": "NaI", "space_group": "Fm-3m", "property": "the electronic and static permittivities, Born charges and optical vibrations at Γ", "method": {"name": "the dielectric response, starting from the crystal as relaxed in r²SCANh", "program": "our DFT code", "run_in": "r²SCANh", "as_run": ["Our DFT code calculated the response to a field and the vibrations at Γ by perturbation theory in r²SCANh, for the relaxed crystal."], "by_quantity": ["birefringence: r²SCANh, of the electrons alone, at long wavelengths; in size", "refractive index: r²SCANh, of the electrons alone, at long wavelengths"], "in_general": "Perturbation theory gives the electronic permittivity and, except in most magnets, the Born charges. Where it can't take the ground state's functional, another stands in. Harmonic vibrations give the ions' part. Against measurements, r²SCAN's electronic permittivity was typically 5% off (HSE06's 2%), at worst 31% high or 66% low, and the top frequency 3%. Across 120 crystals, r²SCAN's static permittivity was typically 4% off below 20, and 21% above. Our DFT code gives the electrons' response and force constants. A repeat uses VASP. Our own scripts take slopes where runs give only forces or Berry phases, impose symmetry and sum rules, find the modes, and apply Gonze and Lee's formulas."}, "notes": ["Our DFT code calculated the response to a field and the vibrations at Γ by perturbation theory in r²SCANh, for the relaxed crystal."], "structure": {"cell": {"a": 6.461}, "sites": [["Na", "4a", 0, 0, 0], ["I", "4b", 0.5, 0.5, 0.5]], "relaxed_in": "r²SCANh", "starting_structure": "a measured one from the Crystallography Open Database"}, "values": {"electronic_permittivity": 3.1, "static_permittivity": 7.0, "refractive_index": 1.762, "birefringence": 0, "lowest_optical_vibration_at_Γ_in_cm⁻¹": 115, "highest_vibration_at_Γ_without_the_longitudinal_shift_in_cm⁻¹": 115, "highest_vibration_at_Γ_with_the_longitudinal_shift_in_cm⁻¹": 173}, "notes_on_the_results": {"notes": ["Electronic permittivity ε∞, with the ions held: 3.10. Well below the gap and above the vibrations, the mean gives a refractive index of 1.762.", "Born charges in e, as means over directions: Na +1.17, I −1.17.", "Static permittivity, with the ions free and the cell held: 6.98. The ions' part comes from the vibration at 115 cm⁻¹, whose kinetic energy is 85% Na and 15% I.", "Optical vibrations at Γ, without the longitudinal shift, in cm⁻¹: 115* (×3). Those marked * are infrared-active. With the field that a long polar wave brings, the highest frequency in any direction is 173 cm⁻¹."]}, "run_times": {"this_calculation": ["Our DFT code, r²SCANh DFPT Γ-point phonons with their ground state (2 atoms, 5×5×5 k-mesh): 44 s on 16 vCPUs (Intel Xeon).", "Our DFT code, r²SCANh single point (2 atoms, 4×4×4 k-mesh): 4 s on 16 vCPUs (Intel Xeon).", "Our DFT code, r²SCANh DFPT permittivity and Born charges with their ground state, 2 runs (2 atoms): 6 s (4×4×4 k-mesh) and 39 s (5×5×5 k-mesh) on 16 vCPUs (Intel Xeon).", "Together these used 25 vCPU-minutes."]}}